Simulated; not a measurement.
{"formula": "SrCo2(AsO4)2", "space_group": "P-1", "property": "altermagnetism and spin splitting", "method": {"name": "r²SCAN+U (U = 2.3 eV on Co)", "program": "dft", "known_error": "Its classing of a given order agreed with a second analysis for all 137 antiferromagnets in our tests, so it is as sure as the calculated order and structure."}, "notes": ["The remaining notes are on the crystal's structure and ground state.", "In our tests on oxides, the gap in r²SCAN with a U missed measured ones by 0.5 eV on average, and was about as often too wide as too narrow.", "r²SCAN+U can choose the wrong magnetic order, or give one to a crystal that really has none."], "structure": {"cell": {"a": 5.675, "b": 7.01, "c": 9.483, "alpha": 106.72, "beta": 106.89, "gamma": 98.77}, "sites": [["Sr", "2i", 0.1946, 0.2435, 0.4496], ["Co", "2i", 0.0836, 0.8011, 0.9428], ["Co", "2i", 0.3319, 0.241, 0.8514], ["As", "2i", 0.1586, 0.6815, 0.2603], ["As", "2i", 0.4566, 0.7765, 0.7972], ["O", "2i", 0.0397, 0.319, 0.915], ["O", "2i", 0.0526, 0.8416, 0.3839], ["O", "2i", 0.1011, 0.4419, 0.2642], ["O", "2i", 0.2487, 0.9308, 0.8077], ["O", "2i", 0.2383, 0.0757, 0.1342], ["O", "2i", 0.3798, 0.6281, 0.6108], ["O", "2i", 0.4135, 0.6572, 0.9253], ["O", "2i", 0.4723, 0.7702, 0.2956]], "relaxed_in": "r²SCAN+U (U = 2.3 eV on Co)", "starting_structure": "a calculated one from the Materials Project"}, "values": {"is_altermagnet": false, "largest_spin_moment_within_a_sphere_μB": 2.58}, "ground_state": {"method": "r²SCAN+U", "program": "dft", "energy_above_hull_meV_per_atom": 0, "magnetic_order": "antiferromagnetic"}, "notes_on_the_results": {"notes": ["In the calculated order, spins are parallel out to 3.43 Å, and opposed in all of the Co1–Co2 pairs at 3.50 Å and in all at 3.63 Å. An element's sites are numbered as they come in the structure. The real crystal's pattern can be another.", "It isn't an altermagnet, since a translation takes one spin's atoms to the other's, which makes the two spins' bands the same at every k-point. None of the orders that were searched is one."]}}